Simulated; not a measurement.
{"formula": "Mn2VSe3", "space_group": "P2_1/m", "property": "altermagnetism and spin splitting", "method": {"name": "r²SCAN+rVV10", "program": "dft", "known_error": "Its classing of a given order agreed with a second analysis for all 137 antiferromagnets in our tests, so it is as sure as the calculated order and structure."}, "notes": ["These values belong to the calculated collinear order, which may well not be the real one, and another order would have others.", "The remaining notes are on the crystal's structure and ground state.", "Without a U, r²SCAN+rVV10 can turn an insulating sulfide or selenide with moments into a metal, as r²SCAN did GaV₄S₈ in our tests, though most such metals had no gap in HSE06 either.", "r²SCAN+rVV10 can give a metal moments that are too large, or that the real one lacks, and can choose the wrong order.", "r²SCAN's large moments on Mn made several metals' volumes over 5% too large in our tests."], "caution": "The crystal's structure or ground state is in some doubt; see the notes after the results.", "values": {"is_altermagnet": false, "largest_spin_moment_within_a_sphere_μB": 3.97}, "structure": {"cell": {"a": 6.936, "b": 3.806, "c": 9.792, "beta": 97.55}, "sites": [["Mn", "2e", 0.0941, 0.25, 0.4139], ["Mn", "2e", 0.6259, 0.25, 0.0778], ["V", "2e", 0.1806, 0.25, 0.7092], ["Se", "2e", 0.5386, 0.25, 0.8206], ["Se", "2e", 0.7234, 0.25, 0.4637], ["Se", "2e", 0.9781, 0.25, 0.1637]], "relaxed_in": "r²SCAN+rVV10", "starting_structure": "a calculated one from the Alexandria database"}, "ground_state": {"method": "r²SCAN+rVV10", "program": "dft", "energy_above_hull_meV_per_atom": 184, "magnetic_order": "antiferromagnetic"}, "notes_on_the_results": {"notes": ["In the calculated order, spins are opposed in all of the Mn1–V pairs at 2.85 Å and in all at 2.88 Å. An element's sites are numbered as they come in the structure. The real crystal's pattern can be another.", "It isn't an altermagnet, since a translation takes one spin's atoms to the other's, which makes the two spins' bands the same at every k-point. None of the orders that were searched is one.", "The remaining notes are on the crystal's structure and ground state.", "The crystal's relaxation moved far from the starting structure."]}}